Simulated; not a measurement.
{"formula": "NaMnF3", "space_group": "Pnma", "property": "relaxed structure and ground state", "method": {"name": "PBE0", "program": "dft", "in_general": "The crystal is relaxed with density functional theory in a plane-wave PAW code, using PBE0, a hybrid functional with a quarter of exact exchange, with spin. DFT starts from a learned potential's guess (PET-MAD or PET-OMat) where that lies near the starting structure, and from the starting structure too where the guess goes far. A few collinear magnetic orders are tried wherever a moment survives, and the relaxation keeps the starting symmetry unless such an order lowers it. All this is at 0 K, for perfectly ordered crystals, without zero-point energy, spin–orbit coupling, a Hubbard U or long-range dispersion forces. Here r²SCAN relaxes each crystal first and searches its magnetic orders. PBE0 then relaxes it again on a coarser k-mesh, and its energy is corrected to the usual mesh by the change that r²SCAN shows between the two. In HSE06, where we tested it, that leaves an error of about 2 meV per atom in an insulator, and up to 20 in a metal. Where both functionals give a crystal no moments and a gap of over 0.15 eV, and r²SCAN shows that the coarser mesh displaces its structure, that is corrected in the same way."}, "values": {"volume_Å3_per_atom": 12.82, "density_g_per_cm3": 3.5, "formation_energy_eV_per_atom": -2.907, "band_gap_eV": 5.69, "least_direct_gap_eV": 5.79, "magnetic_order": "antiferromagnetic", "net_spin_moment_μB_per_formula_unit": 0.0, "largest_atomic_spin_moment_μB": 4.26}, "structure": {"cell": {"a": 5.764, "b": 8.02, "c": 5.544}, "sites": [["Na", "4c", 0.0569, 0.25, 0.5162], ["Mn", "4a", 0, 0, 0], ["F", "4c", 0.4467, 0.25, 0.3815], ["F", "8d", 0.1971, 0.563, 0.3069]], "relaxed_in": "PBE0", "starting_structure": "a measured one from the Crystallography Open Database", "before_relaxation": {"space_group": "Pnma", "cell": {"a": 5.747, "b": 8.004, "c": 5.548}, "sites": [["Na", "4c", 0.0532, 0.25, 0.4926], ["Mn", "4a", 0, 0, 0], ["F", "4c", 0.4466, 0.25, 0.3792], ["F", "8d", 0.1935, 0.5578, 0.3124]]}}, "measured": ["Measured at an unlisted temperature: a = 5.747 Å, b = 8.004 Å and c = 5.548 Å (Ricerca Scientifica 39, 21, 1969; COD 1527946). The relaxed volume is 0.4% larger. In the measured cell, the relaxed fractional coordinates put every atom within 0.14 Å of its measured place."], "notes_on_the_results": {"notes": ["Relaxed NaMnF₃: space group Pnma, 20 atoms in the primitive cell, 12.82 Å³ per atom, 3.50 g/cm³", "Neighbours: Na has 8 F at 2.29 to 2.88 Å [1 more F at 3.40 Å]. Mn has 6 F (4 at 2.11 and 2 at 2.13 Å) [MnF₆ octahedron, angles 87 to 93°]. F1 has 2 Mn at 2.13 Å and 2 Na at 2.29 and 2.37 Å. F2 has 2 Mn at 2.11 Å and 3 Na (1 at 2.31, 1 at 2.62 and 1 at 2.88 Å). The shortest Na–Mn distance is 3.25 Å, Na–Na 3.88 Å and Mn–Mn 4.00 Å.", "Formation energy: −2.907 eV per atom, from bcc Na (space group Im-3m), antiferromagnetic δ-Mn (space group Im-3m, not its usual form) and F₂ molecules.", "Magnetism: antiferromagnetic, with no net moment. Spins are opposed in all of the Mn–Mn pairs at 4.00 Å and in none at 5.54 Å. The spins form alternating (110) layers, 2.3 Å apart. The pairs that F bridges at over 140° are Mn–F–Mn at 4.00 Å (140 to 143°), all opposed. The moments within atomic spheres, whose radii are about 0.4 of each atom's shortest bond and so grow with it, are Mn ±4.26 μB. r²SCAN searched the magnetic orders from 17 collinear starts, and its best with opposed spins was then relaxed in PBE0, as were parallel spins. In PBE0 it lies 25 meV per Mn below them. In r²SCAN itself, the best order with opposed spins lies 37 meV per Mn below parallel spins.", "r²SCAN had relaxed the crystal to 12.55 Å³ per atom.", "Band gap (PBE0): 5.69 eV, indirect, from the zone-boundary point k = (0, 0.5, 0.5) to Γ. The least direct gap is 5.79 eV, at Γ. On this structure r²SCAN's gap is 3.11 eV, and its least direct gap is 3.21 eV. Here k is in the reciprocal axes of the conventional cell."]}, "run_times": {"this_calculation": ["r²SCAN single point, 18 runs (spin-polarised): from 7 s (20 atoms, 24 k-points, light settings) to 36 s (40 atoms, 12 k-points, light settings) on 4 vCPUs, summing to 5.1 min.", "r²SCAN single point, 8 runs (spin-polarised): from 6 s (40 atoms, 16 k-points, light settings) to 14 s (20 atoms, 150 k-points) on 16 vCPUs, summing to 73 s.", "r²SCAN relaxation (20 atoms, 36 k-points, spin-polarised, 6 steps): 9 s on 16 vCPUs (Intel Xeon).", "PBE0 single point, 2 runs (20 atoms, 18 k-points, spin-polarised): 31 to 36 s each on 16 vCPUs.", "PBEsol+U single point, 2 runs (20 atoms, 18 k-points, spin-polarised): 12 to 14 s each on 4 vCPUs (Intel Xeon).", "PBE0 single point, 2 runs (20 atoms, 18 k-points, spin-polarised): 59 s to 1.9 min each on 16 vCPUs.", "PBE0 relaxation, 2 runs (20 atoms, 18 k-points, spin-polarised, 5 steps): 59 to 73 s each on 16 vCPUs.", "r²SCAN single point with band energies, 2 runs (20 atoms, 150 k-points, spin-polarised): 11 s (bands at 21 k-points) and 15 s (bands at 91 k-points) on 16 vCPUs (AMD EPYC).", "PBE0 single point with band energies (20 atoms, 24 k-points, bands at 2 k-points, spin-polarised): 38 s on 16 vCPUs (AMD EPYC).", "Together these used 2.7 vCPU-hours."]}}